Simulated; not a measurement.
{"formula": "Sr2AuAs2", "space_group": "C2/m", "property": "optical response and colour of a metal", "method": {"name": "r²SCAN+rVV10", "program": "dft", "known_error": "In our tests on 21 metals, its reflectance near 633 nm missed the measured one by 4 percentage points in the median, but by 19 to 28 in copper, TiN and AuAl₂, and in an earlier test by 38 in VN."}, "notes": ["The spectrum is that of independent particles, without local fields or spin–orbit coupling. The free electrons' damping isn't calculated, but taken as 0.1 eV. The transitions between bands are smeared by 0.1 eV, and their lifetimes, which would smooth peaks and dips, are left out.", "A reflectance is a flat surface's at normal incidence, and the colour is that of its mirror reflection in daylight. They and ε are means over polarisations. The film is free-standing and has that mean ε, and the sunlight is AM1.5G. The sphere is far smaller than the wavelength, and a value for a range is a mean over photon energy.", "r²SCAN+rVV10 puts the filled d bands of Au too high, so any transitions from them begin too low, in a true metal by some tenths of an eV."], "caution": "Some of these results are doubtful; see the notes after them.", "values": {"unscreened_plasma_energy_of_free_electrons_eV": null, "polarisation_of_plasmon_and_onset": "none, as they are those of the mean ε", "lowest_plasmon_eV": null, "interband_onset_eV": null, "reflectance_percent": {"450 nm": 41, "550 nm": 38, "633 nm": 39, "650 nm": 39}, "permittivity_at_633_nm": {"ε1": 11, "ε2": 12}, "interband_ε2": {"0.5 eV": 3.6, "0.75 eV": 2.8, "1 eV": 3.1, "1.25 eV": 4.7, "1.5 eV": 9.7, "2 eV": 11, "3 eV": 12, "5 eV": 6.7}, "colour_CIELAB": {"L*": 69, "a*": 0, "b*": -3, "C*": 3}, "sunlight_absorbed_by_an_opaque_piece_percent": 62, "daylight_through_a_10_nm_film_percent": 33, "width_of_hyperbolic_range_eV": 0.0, "absorption_of_a_small_sphere_in_water_um2_per_um3": {"400 to 700 nm": 11, "700 to 1350 nm": 2.5}, "mean_interband_ε2_from_800_to_2500_nm": 4.5}, "structure": {"cell": {"a": 11.545, "b": 4.409, "c": 11.114, "beta": 112.04}, "sites": [["Sr", "4i", 0.0832, 0, 0.4033], ["Sr", "4i", 0.3036, 0, 0.85], ["Au", "4i", 0.4256, 0, 0.1843], ["As", "4i", 0.0562, 0, 0.9237], ["As", "4i", 0.3349, 0, 0.3631]], "relaxed_in": "r²SCAN+rVV10", "starting_structure": "a calculated one from the Alexandria database"}, "ground_state": {"method": "r²SCAN+rVV10", "program": "dft", "energy_above_hull_meV_per_atom": 80, "magnetic_order": "none"}, "notes_on_the_results": {"notes": ["In this method it is a semimetal, whose few free carriers depend on how the Fermi level is smeared. Their plasma energy comes out about 1.3 eV (1.8 along b, 1.2 at 20° from c and 0.5 at 42° from a), which is too rough to count as a value, and the plasmon gets none either.", "Up to 8 eV, the mean ε₂ of the transitions between bands has a local peak of 13 at 2.6 eV. It is already over 1 at 0.3 eV, the lowest energy that is looked at, so no onset is given.", "At 633 nm, by axis, ε is 6.3 + 8.9i at 34° from a, 11 + 9.2i along b and 15 + 16i at 12° from c. Depending on the polarisation, the reflectance runs from 34 to 46%, a contrast of 12 points.", "The absorption of a small sphere of it in water has no strong, clear peak between 0.5 and 5 eV, but rises to 54 μm² per μm³ by 5 eV. The sphere's plasmon needs ε₁ near −3.5 and a small ε₂.", "From 3.32 eV to 7.26 eV, ε₁ is negative for one polarisation and positive for another, and that is the widest of several such stretches. But to count as hyperbolic it has to be larger in size than ε₂ in both, and no such range is 0.05 eV wide. Within that stretch it comes nearest at 3.80 eV, where ε is −4.0 + 8.7i at 31° from c and 4.4 + 4.9i at 53° from a."]}, "run_times": {"this_property": ["r²SCAN+rVV10 single point with independent-particle optics (10 atoms, 240 k-points, 163 bands, k·p interpolation between the k-points): 52 s on 16 vCPUs (AMD EPYC)."]}}